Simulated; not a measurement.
{"formula": "MnCrTi3(PO4)6", "space_group": "P1", "property": "band gap", "method": {"name": "HSE06, without phonons or spin–orbit coupling", "program": "dft", "known_error": "In our tests on 44 magnetic insulators of 3d metals, HSE06 missed the measured gap, mostly an edge of absorption, by 0.7 eV on average, and was usually too wide."}, "notes": ["HSE06 can hold up moments and open a false gap in a compound that is really a metal, as many with one d electron or a mixed valence are.", "Coordinates of k are in the reciprocal axes of the conventional cell.", "The remaining notes are on the crystal's structure and ground state.", "r²SCAN+U can choose the wrong magnetic order, or give one to a crystal that really has none.", "With a U, an order of the d orbitals can distort a crystal far more than it really does."], "caution": "The crystal's structure or ground state is in some doubt; see the notes after the results.", "values": {"band_gap_eV": 1.66, "gap_type": "direct", "valence_top_at": "Γ", "conduction_bottom_at": "Γ", "least_direct_gap_eV": 1.66, "sizes_of_the_largest_moments_within_atomic_spheres_μB": {"Mn": 4.34, "Cr": 1.71}}, "structure": {"cell": {"a": 8.53, "b": 8.531, "c": 8.533, "alpha": 119.95, "beta": 119.75, "gamma": 90.11}, "sites": [["Mn", "1a", 0, 0, 0], ["Cr", "1a", 0.8544, 0.1483, 0.7139], ["Ti", "1a", 0.1438, 0.853, 0.2916], ["Ti", "1a", 0.3638, 0.6351, 0.7332], ["Ti", "1a", 0.6305, 0.3646, 0.268], ["P", "1a", 0.0267, 0.2459, 0.4914], ["P", "1a", 0.2434, 0.4548, 0.2144], ["P", "1a", 0.4588, 0.9712, 0.2146], ["P", "1a", 0.5425, 0.0317, 0.7881], ["P", "1a", 0.75, 0.5393, 0.784], ["P", "1a", 0.9661, 0.7567, 0.5133], ["O", "1a", 0.0033, 0.8191, 0.3908], ["O", "1a", 0.058, 0.0842, 0.326], ["O", "1a", 0.081, 0.2593, 0.0219], ["O", "1a", 0.1386, 0.719, 0.6495], ["O", "1a", 0.1792, 0.6158, 0.1932], ["O", "1a", 0.2091, 0.4195, 0.6659], ["O", "1a", 0.2617, 0.9391, 0.1808], ["O", "1a", 0.2863, 0.4893, 0.426], ["O", "1a", 0.3801, 0.9893, 0.5656], ["O", "1a", 0.4147, 0.4508, 0.2009], ["O", "1a", 0.4479, 0.7855, 0.0321], ["O", "1a", 0.4848, 0.1367, 0.1975], ["O", "1a", 0.514, 0.8621, 0.7974], ["O", "1a", 0.5518, 0.2167, 0.9673], ["O", "1a", 0.5798, 0.5462, 0.7995], ["O", "1a", 0.6195, 0.0121, 0.4346], ["O", "1a", 0.7056, 0.5034, 0.5718], ["O", "1a", 0.7381, 0.0652, 0.8185], ["O", "1a", 0.7846, 0.5834, 0.3391], ["O", "1a", 0.8175, 0.3818, 0.8131], ["O", "1a", 0.856, 0.2849, 0.3561], ["O", "1a", 0.9132, 0.7353, 0.9745], ["O", "1a", 0.9349, 0.92, 0.6782], ["O", "1a", 0.9963, 0.1873, 0.6216]], "relaxed_in": "r²SCAN+U (U = 1.7 eV on Mn, 1 eV on Cr and 1.4 eV on Ti)", "starting_structure": "a calculated one from the Materials Project"}, "ground_state": {"method": "r²SCAN+U", "program": "dft", "energy_above_hull_meV_per_atom": 22, "band_gap_eV": 0.52, "magnetic_order": "ferromagnetic", "kind_of_order_is_decided_in_this_method": false}, "notes_on_the_results": {"notes": ["Both edges belong to the majority spin.", "The valence bands are as high at the zone-boundary point k = (0.5, 0, 0), to within 0.01 eV.", "The remaining notes are on the crystal's structure and ground state.", "The crystal's relaxation began in space group R3 with 35 atoms in the primitive cell, and didn't keep that symmetry.", "The magnetic order is undecided, since the lowest states are too close to rank with confidence."]}, "run_times": {"this_property": ["HSE06 single point with band energies (35 atoms, 3×3×3 k-mesh, bands at 8 k-points, spin-polarised): 2.6 min on 32 vCPUs (AMD EPYC)."]}}